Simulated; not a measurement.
{"material": "amorphous Co₆₀Hf₁₉Nb₁₆Si₅", "nominal_atomic_percent": {"Co": 60.0, "Hf": 19.0, "Nb": 16.0, "Si": 5.0}, "how_its_cells_were_made": "The learned potential PET-OMat-S 1.0 cooled 4 melts of about 100 atoms (starting temperature 2200 to 2500 K) at 25 to 28 K/ps, with its pressure corrected to DFT's, to 45% of their starting temperature, and then to 300 K in a few ps. VASP, in r²SCAN at one k-point, with collinear spin from a ferromagnetic start, then relaxed each glass's atoms and volume at 0 K. So fast a quench leaves more disorder than a real glass has, and the composition may really crystallise or unmix.", "cell": "Number 1 of 4. One cell's values scatter about the glass's.", "atoms_in_the_cell": {"Co": 60, "Hf": 19, "Nb": 16, "Si": 5}, "structure": {"method": "A learned potential's quench, relaxed in r²SCAN by VASP.", "cubic_cell_side_angstrom": 11.146, "positions_angstrom": {"Co": [[4.87, 8.83, 10.72], [7.75, 8.86, 3.1], [9.72, 4.66, 2.67], [3.17, 4.64, 4.16], [0.42, 11.07, 8.12], [1.85, 7.19, 4.44], [8.78, 10.18, 10.97], [2.37, 8.11, 2.2], [8.07, 5.75, 6.94], [0.56, 4.58, 1.49], [5.25, 5.3, 4.78], [9.41, 10.17, 8.75], [4.14, 9.95, 6.97], [1.0, 2.24, 8.39], [5.76, 6.25, 10.1], [0.79, 9.16, 3.48], [5.25, 10.45, 8.97], [1.74, 0.3, 10.11], [8.11, 9.47, 5.27], [6.38, 1.83, 5.52], [4.63, 3.35, 6.19], [9.74, 3.16, 0.72], [7.29, 4.74, 3.44], [6.17, 6.78, 2.5], [9.15, 5.37, 4.86], [10.96, 6.41, 8.91], [5.85, 1.14, 1.63], [2.86, 4.9, 0.01], [9.83, 10.55, 6.49], [4.64, 7.96, 8.56], [2.93, 2.39, 10.45], [1.08, 4.77, 7.57], [4.69, 4.94, 2.25], [3.83, 0.64, 2.74], [9.69, 3.08, 4.61], [7.85, 10.72, 1.82], [7.68, 1.81, 0.18], [2.33, 5.73, 2.32], [7.11, 4.08, 5.66], [5.53, 1.57, 9.8], [1.58, 0.39, 4.08], [3.11, 5.37, 6.32], [3.17, 9.46, 4.11], [4.12, 7.07, 3.57], [6.39, 10.59, 0.02], [9.81, 6.07, 0.48], [6.29, 8.32, 6.96], [0.89, 2.11, 0.43], [0.13, 6.77, 2.56], [0.24, 8.61, 8.28], [6.51, 3.98, 9.77], [10.4, 6.15, 6.62], [9.92, 0.68, 1.45], [2.48, 2.48, 4.43], [9.08, 1.43, 7.97], [5.5, 9.34, 4.82], [8.7, 6.7, 2.69], [1.33, 7.12, 6.74], [0.14, 9.74, 10.48], [2.7, 9.19, 0.25]], "Hf": [[3.34, 0.99, 8.2], [7.0, 7.09, 4.92], [6.83, 10.81, 6.94], [7.54, 4.77, 0.96], [10.18, 7.85, 4.62], [2.7, 2.92, 1.93], [4.05, 0.6, 5.26], [1.03, 7.16, 0.07], [0.45, 4.21, 10.05], [5.04, 9.38, 2.22], [9.99, 10.92, 3.85], [1.3, 10.89, 1.63], [9.8, 3.76, 7.28], [8.96, 8.15, 7.36], [1.37, 9.81, 6.04], [5.61, 5.71, 7.56], [0.64, 4.79, 4.74], [5.33, 2.89, 3.52], [10.33, 1.09, 10.13]], "Nb": [[3.84, 7.72, 6.12], [6.76, 2.67, 7.81], [8.38, 5.83, 9.43], [7.03, 8.6, 9.33], [0.0, 2.37, 2.83], [5.05, 3.34, 0.35], [3.91, 0.3, 0.13], [8.19, 2.24, 2.76], [3.79, 3.85, 8.77], [7.42, 7.86, 0.66], [6.75, 0.13, 3.95], [4.2, 6.83, 0.72], [2.74, 6.41, 8.85], [10.1, 8.84, 1.59], [2.57, 9.28, 8.95], [0.29, 1.61, 5.92]], "Si": [[2.34, 3.13, 6.62], [8.7, 3.23, 9.76], [8.64, 1.44, 5.71], [9.67, 8.06, 10.14], [7.55, 0.38, 9.42]]}}, "density": {"method": "The volume that VASP's r²SCAN gave after the learned potential's quench.", "known_error": "Against 31 measured amorphous metals it was 3% high on average, and its root-mean-square error in a change was 9%.", "g_per_cm3": 10.3}}